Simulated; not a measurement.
{"formula": "LuAlO3", "space_group": "P6_3/mmc", "property": "refractive index and optical absorption", "method": {"name": "r²SCAN by independent particles, moved to HSE06's gap, without excitons, local fields, phonons or spin–orbit coupling", "program": "dft", "known_error": "In our tests on 54 crystals with direct gaps over 1.2 eV, it missed the refractive index measured below the gap by 3% on average, while Abbe numbers were about a quarter too high, and absorption near the edge was often only half the measured."}, "notes": ["r²SCAN puts lutetium's filled 4f level too high, so it may form the valence top here or mix into it, where a real crystal's doesn't.", "The remaining notes are on the crystal's structure and ground state.", "The gap in r²SCAN is typically 20 to 30% too narrow, by our tests."], "caution": "Some of these results are doubtful; see the notes after them.", "values": {"refractive_index_at_long_wavelengths": 1.86, "electronic_permittivity": 3.45, "refractive_index_at_589_nm": 1.88, "refractive_index_at_589_nm_by_polarisation": {"across c": 1.9, "along c": 1.85}, "birefringence_at_long_wavelengths": 0.048, "birefringence_at_589_nm": 0.049, "abbe_number": 56, "onset_of_direct_absorption_at_1_per_μm_eV": 5.82, "onset_above_band_gap_eV": 0.52, "onset_of_direct_absorption_at_10_per_μm_eV": 6.94, "direct_absorption_at_589_nm_per_μm": 0, "efficiency_of_an_ideal_solar_cell_0.5_μm_thick_by_direct_absorption_percent": 0.0}, "measured": ["Measured on LuAlO3 (Pnma): refractive index 1.94 (298 K, Ce-activated).", "Measured on LuAlO3 (Pnma): refractive index 1.94 (single crystal, at 365 nm, Ce-activated)."], "structure": {"cell": {"a": 3.369, "c": 11.483}, "sites": [["Lu", "2a", 0, 0, 0], ["Al", "2c", "1/3", "2/3", 0.25], ["O", "2b", 0, 0, 0.25], ["O", "4f", "1/3", "2/3", 0.0913]], "relaxed_in": "r²SCAN", "starting_structure": "a calculated one from the Alexandria database"}, "ground_state": {"method": "r²SCAN", "program": "dft", "energy_above_hull_meV_per_atom": 83, "magnetic_order": "none"}, "notes_on_the_results": {"notes": ["Every transition is moved up by 1.11 eV, which makes the least direct gap 5.68 eV, as in HSE06. The band gap in HSE06 is 5.30 eV, and without phonons nothing is absorbed between the two.", "The transition across r²SCAN's least direct gap, at Γ, is allowed: its Kane energy 2|p|²/m is 1.88 eV, as a mean over polarisations (0.00 across c and 5.6 along c).", "Some polarisation reaches 1 per μm at 5.70 eV, and at 5.87 eV all of them do, a spread of 0.17 eV. By axis, it is first reached at 5.87 eV across c and 5.70 eV along c.", "Up to 13 eV, the mean ε₂, smoothed by 0.1 eV, has peaks of 3.9 at 8.5 eV, 3.4 at 10.3 eV, 4.8 at 12.1 eV and 5.0 at 12.7 eV.", "Spin–orbit coupling, which is left out, narrows the band gap by 0.07 eV, and may move the onsets by as much.", "The onsets share the error of HSE06's gap. In our tests on crystals other than halides to which it gave 4 to 6 eV, HSE06 missed 14 measured band gaps by 0.4 eV on average, nearly always too narrow, and 28 edges of absorption by as much, either way.", "The remaining notes are on the crystal's structure and ground state.", "Another structure of this formula, one from the Materials Project in space group Pnma, lies 75 meV per atom below the crystal."]}, "run_times": {"this_property": ["HSE06 single point with band energies (10 atoms, 72 k-points, bands at 1 k-point): 11 s on 16 vCPUs (AMD EPYC).", "r²SCAN single point with independent-particle optics (10 atoms, 243 k-points, 83 bands, k·p interpolation between the k-points): 39 s on 4 vCPUs (AMD EPYC).", "r²SCAN single point with independent-particle optics (10 atoms, 243 k-points, 1 k-point for the optics, 28 empty bands): 9 s on 4 vCPUs (AMD EPYC).", "Together these used 6.1 vCPU-minutes."]}}